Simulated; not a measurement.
{"formula": "C6H8CuN6O8", "space_group": "P2_1/c", "property": "orbital make-up of the electronic states", "method": {"name": "r²SCAN+rVV10, with Löwdin's projections of the states", "program": "our DFT code", "known_error": "In our tests on 61 crystals, our DFT code and VASP agreed within 0.05 eV on a centre and 1 point on a share nine times in ten, but another choice of orbitals often changes a share by 10 to 60% of itself, and typically moves a centre by 0.1 eV, or by 0.3 for an early metal's d and 0.7 for a metal's p."}, "notes": ["Our DFT code projects the states on free atoms' orbitals, made orthogonal by Löwdin's method, and our own script averages over energy, so counts and shares are approximate.", "A shell's centre is the mean energy of the middle 80% of its filled states, over all its element's atoms, and its marks are the means around their 10% and 90% points. Its count includes its share of the bonds, so a formally empty shell has one too.", "Energies are from the valence-band top, and states are counted down to −12 eV. A shell may have gaps between its marks, so its centre is a mean and needn't be a level. Weight in a distant band can pull a mark far out, and the centre too.", "The shares of the highest filled and the lowest empty state are means over any states that are degenerate with them. Those within 0.3 eV can differ, since a flatter band nearby can outweigh that state.", "The rest of the states lies in shells that aren't named, such as most elements' outer s, or in no orbital, as between the atoms. Most metals' empty p shells aren't projected on, so their neighbours' counts and shares take in part of that weight.", "The remaining notes are on the crystal's structure and ground state.", "Without a U, the gap in r²SCAN+rVV10 of a compound with moments on an open d shell can be several times too narrow.", "r²SCAN+rVV10 can choose the wrong magnetic order, or give one to a crystal that really has none."], "caution": "Some of these results are doubtful; see the notes after them.", "structure": {"cell": {"a": 6.84, "b": 12.2, "c": 6.786, "beta": 115.55}, "sites": [["Cu", "2a", 0, 0, 0], ["C", "4e", 0.1917, 0.1293, 0.7828], ["C", "4e", 0.2141, 0.5762, 0.2439], ["C", "4e", 0.3027, 0.0335, 0.7515], ["O", "4e", 0.0399, 0.1206, 0.8429], ["O", "4e", 0.088, 0.598, 0.3325], ["O", "4e", 0.3923, 0.0358, 0.2635], ["O", "4e", 0.4498, 0.6384, 0.8091], ["N", "4e", 0.2421, 0.2303, 0.7478], ["N", "4e", 0.2546, 0.6568, 0.1362], ["N", "4e", 0.4904, 0.0456, 0.7224], ["H", "4e", 0.1474, 0.2075, 0.2561], ["H", "4e", 0.1871, 0.7311, 0.1338], ["H", "4e", 0.3383, 0.6449, 0.0458], ["H", "4e", 0.3543, 0.2417, 0.6904]], "relaxed_in": "r²SCAN+rVV10", "starting_structure": "a measured one from the Crystallography Open Database"}, "values": {"filled_shells": {"Cu 3d": {"electrons_per_atom": 9.2, "centre_eV": -1.9, "lower_mark_eV": -4.6, "upper_mark_eV": -0.4}, "C 2p": {"electrons_per_atom": 2.1, "centre_eV": -5.91, "lower_mark_eV": -10.1, "upper_mark_eV": -0.8}, "O 2p": {"electrons_per_atom": 4.6, "centre_eV": -3.79, "lower_mark_eV": -8.3, "upper_mark_eV": -1.0}, "N 2p": {"electrons_per_atom": 3.4, "centre_eV": -6.22, "lower_mark_eV": -9.8, "upper_mark_eV": -1.2}, "H 1s": {"electrons_per_atom": 0.5, "centre_eV": -8.1, "lower_mark_eV": -10.7, "upper_mark_eV": -5.4}}, "shares_within_0.3_eV_of_the_valence_band_top_percent": {"O 2p": 39, "Cu 3d": 35, "C 2p": 14, "N 2p": 8, "the rest": 4}, "shares_within_0.3_eV_of_the_conduction_band_bottom_percent": {"Cu 3d": 63, "O 2p": 26, "N 2p": 3, "C 2p": 2, "H 1s": 1, "the rest": 6}, "shares_of_the_highest_filled_state_percent": {"O 2p": 55, "Cu 3d": 32, "N 2p": 5, "C 2p": 3, "the rest": 4}, "shares_of_the_lowest_empty_state_percent": {"Cu 3d": 63, "O 2p": 26, "N 2p": 3, "C 2p": 2, "H 1s": 1, "the rest": 6}, "other_spins_edge_below_the_valence_band_top_eV": 0.03, "other_spins_edge_above_the_conduction_band_bottom_eV": 0.65, "top_and_bottom_have_opposite_spins": true}, "ground_state": {"method": "r²SCAN+rVV10", "program": "our DFT code", "energy_above_hull_meV_per_atom": 306, "magnetic_order": "ferromagnetic", "kind_of_order_is_decided_in_this_method": false}, "notes_on_the_results": {"notes": ["What a shell has below the lowest energy that is counted, as in the 2s bands of N, O and F, is left out, so its count can be short. That limit may run through a band here, so the marks and centres of C 2p and H 1s may depend on it.", "The remaining notes are on the crystal's structure and ground state.", "Its volume ends 5% smaller than in the measured structure from which it began. The calculation leaves out thermal and zero-point expansion.", "The magnetic order is undecided, since the lowest states are too close to rank with confidence."]}, "run_times": {"this_property": ["Our DFT code, r²SCAN+rVV10 single point with density of states (58 atoms, 48 k-points, 405-point k-mesh for the density of states, spin-polarised): 3.0 min on 16 vCPUs (AMD EPYC)."]}}